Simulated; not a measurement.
{"formula": "LiOH", "space_group": "P4/nmm", "property": "relaxed structure and ground state", "method": {"name": "vdW-DF2", "program": "VASP 6.6.1", "in_general": "The crystal is relaxed with density functional theory in VASP, a plane-wave PAW code, using vdW-DF2, a nonlocal van der Waals functional, with spin. DFT starts from a learned potential's guess (PET-MAD or PET-OMat) where that lies near the starting structure, and from the starting structure too where the guess goes far. A few collinear magnetic orders are tried wherever a moment survives, and the relaxation keeps the starting symmetry unless such an order lowers it. All this is at 0 K, for perfectly ordered crystals, without zero-point energy, spin–orbit coupling or a Hubbard U. VASP gives the energies, forces and stresses, and our own optimiser moves the atoms and the cell, with the stress corrected for the finite cutoff."}, "values": {"volume_Å3_per_atom": 9.43, "density_g_per_cm3": 1.41, "formation_energy_eV_per_atom": -1.728, "band_gap_eV": 3.98, "least_direct_gap_eV": 3.98, "magnetic_order": "none"}, "structure": {"origin_choice": 2, "cell": {"a": 3.557, "c": 4.47}, "sites": [["Li", "2a", 0.75, 0.25, 0], ["O", "2c", 0.25, 0.25, 0.1926], ["H", "2c", 0.25, 0.25, 0.4091]], "relaxed_in": "vdW-DF2", "starting_structure": "a measured one from the Crystallography Open Database", "before_relaxation": {"space_group": "P4/nmm", "origin_choice": 2, "cell": {"a": 3.546, "c": 4.334}, "sites": [["Li", "2a", 0.75, 0.25, 0], ["O", "2c", 0.25, 0.25, 0.1941], ["H", "2c", 0.25, 0.25, 0.4072]]}}, "measured": ["Measured at an unlisted temperature: a = 3.546 Å and c = 4.334 Å (Wyckoff, Crystal Structures, volume 1, 1963; COD 9008958). The relaxed volume is 3.8% larger. In the measured cell, the relaxed fractional coordinates put every atom within 0.01 Å of its measured place."], "notes_on_the_results": {"notes": ["Relaxed LiOH: space group P4/nmm, 6 atoms in the primitive cell, 9.43 Å³ per atom, 1.41 g/cm³", "Neighbours: Li has 4 O at 1.98 Å [LiO₄, with angles of 101 and 128°]. O has 1 H at 0.97 Å and 4 Li at 1.98 Å. H has 1 O at 0.97 Å. The shortest Li–Li distance is 2.52 Å.", "The strongest bonds, judged by their lengths, form layers, and the shortest contact between those is H–H at 2.64 Å. Between atoms other than H it is O–O at 3.73 Å.", "Formation energy: −1.728 eV per atom, from bcc Li (space group Im-3m), O₂ molecules and H₂ molecules.", "Magnetism: no moments survive from a start with parallel spins.", "Band gap (vdW-DF2): 3.98 eV, direct, at Γ."]}, "run_times": {"this_calculation": ["VASP, vdW-DF2 single point (6 atoms, 5×5×5 k-mesh, spin-polarised, light settings): 35 s on 16 vCPUs (Intel Xeon).", "The learned potential PET-OMat, finite-difference Hessian to precondition DFT's relaxation, 2 runs (6 atoms): 8 to 12 s each on 4 vCPUs (AMD EPYC).", "VASP, vdW-DF2 relaxation, 2 runs (6 atoms): 42 s (360 k-points, 3 steps) and 75 s (5×5×5 k-mesh, 7 steps) on 16 vCPUs (AMD EPYC).", "VASP, vdW-DF2 single point with band energies (6 atoms, 150 k-points, bands at 103 k-points): 21 s on 16 vCPUs (AMD EPYC).", "Together these used 47 vCPU-minutes."]}}